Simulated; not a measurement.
{"formula": "KSn2(PO4)3", "space_group": "R-3", "property": "orbital make-up of the electronic states", "method": {"name": "r²SCAN, with Löwdin's projections of the states", "program": "our DFT code", "known_error": "In our tests on 61 crystals, our DFT code and VASP agreed within 0.05 eV on a centre and 1 point on a share nine times in ten, but another choice of orbitals often changes a share by 10 to 60% of itself, and typically moves a centre by 0.1 eV, or by 0.3 for an early metal's d and 0.7 for a metal's p."}, "notes": ["Our DFT code projects the states on free atoms' orbitals, made orthogonal by Löwdin's method, and our own script averages over energy, so counts and shares are approximate.", "A shell's centre is the mean energy of the middle 80% of its filled states, over all its element's atoms, and its marks are the means around their 10% and 90% points. Its count includes its share of the bonds, so a formally empty shell has one too.", "What a shell has below the lowest energy that is counted, as in the 2s bands of N, O and F, is left out, so its count can be short.", "Energies are from the valence-band top, and states are counted down to −12 eV, or −17 for K 3p and Sn 5s. A shell may have gaps between its marks, so its centre is a mean and needn't be a level. Weight in a distant band can pull a mark far out, and the centre too.", "The shares of the highest filled and the lowest empty state are means over any states that are degenerate with them. Those within 0.3 eV can differ, since a flatter band nearby can outweigh that state.", "These states are calculated without spin–orbit coupling, which would split Sn 5p.", "The remaining notes are on the crystal's structure and ground state.", "The gap in r²SCAN is typically 20 to 30% too narrow, by our tests."], "caution": "Some of these results are doubtful; see the notes after them.", "structure": {"cell": {"a": 8.362, "c": 23.667}, "sites": [["K", "3a", 0, 0, 0], ["K", "3b", 0, 0, 0.5], ["Sn", "6c", 0, 0, 0.1478], ["Sn", "6c", 0, 0, 0.3462], ["P", "18f", 0.0002, 0.29, 0.2505], ["O", "18f", 0.0261, 0.2134, 0.1947], ["O", "18f", 0.032, 0.8298, 0.0926], ["O", "18f", 0.0762, 0.8582, 0.3995], ["O", "18f", 0.085, 0.8556, 0.7025]], "relaxed_in": "r²SCAN", "starting_structure": "a measured one from the Crystallography Open Database"}, "values": {"filled_shells": {"K 3p": {"electrons_per_atom": 6.0, "centre_eV": -10.53, "lower_mark_eV": -10.9, "upper_mark_eV": -10.2}, "Sn 5s": {"electrons_per_atom": 0.6, "centre_eV": -8.05, "lower_mark_eV": -9.6, "upper_mark_eV": -3.6}, "Sn 5p": {"electrons_per_atom": 0.9, "centre_eV": -5.48, "lower_mark_eV": -8.0, "upper_mark_eV": -2.1}, "P 3p": {"electrons_per_atom": 1.1, "centre_eV": -4.82, "lower_mark_eV": -6.8, "upper_mark_eV": -2.3}, "O 2p": {"electrons_per_atom": 5.1, "centre_eV": -2.48, "lower_mark_eV": -6.6, "upper_mark_eV": -0.3}}, "shares_within_0.3_eV_of_the_valence_band_top_percent": {"O 2p": 98, "the rest": 2}, "shares_within_0.3_eV_of_the_conduction_band_bottom_percent": {"Sn 5s": 42, "O 2p": 14, "the rest": 43}, "shares_of_the_highest_filled_state_percent": {"O 2p": 98, "the rest": 1}, "shares_of_the_lowest_empty_state_percent": {"Sn 5s": 41, "O 2p": 12, "the rest": 47}}, "ground_state": {"method": "r²SCAN", "program": "our DFT code", "energy_above_hull_meV_per_atom": 0, "magnetic_order": "none"}, "notes_on_the_results": {"notes": ["The highest energy at which K 3p holds most of the states is −10.16 eV, with no empty range between that and the next filled states.", "The rest of the states lies in shells that aren't named, such as most elements' outer s, or in no orbital, as between the atoms. At the conduction-band bottom it is so large that the named shells are a poor description. Most metals' empty p shells aren't projected on, so their neighbours' counts and shares take in part of that weight."]}, "run_times": {"this_property": ["Our DFT code, r²SCAN single point with density of states (36 atoms, 4×4×4 k-mesh, 8×8×8 k-mesh for the density of states): 51 s on 16 vCPUs (AMD EPYC)."]}}